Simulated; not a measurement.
{"formula": "CuMg2V2O8", "space_group": "P2_1/c", "property": "lattice thermal conductivity", "of": {"temperature_K": 300}, "method": {"name": "the phonons' Boltzmann equation with three-phonon, four-phonon and isotope scattering but none by spins, and wave-like tunnelling between branches, on forces from r²SCAN", "program": "The DFT code, phono3py 4.13 and FourPhonon 1.3, with our own scripts for the force constants", "known_error": "In our test of r²SCAN near 300 K on 44 crystals that are bonded in three dimensions, it lay typically 13% above single crystals' measured values and 50% above polycrystals', and one in ten was off by a factor of 2. None of those was a metal or a magnet, or held hydrogen."}, "notes": ["The crystal is taken as perfectly ordered, and any mixing of its elements on one kind of site, as in a solid solution, would usually lower the conductivity, and greatly if their masses differ widely.", "The conductivity is a mean over directions, for the perfect lattice as it is at 0 K, whether or not that survives to this temperature.", "The force constants were fitted to the forces in 70 randomly displaced supercells, with Born charges found by perturbation theory with PBEsol+U, on the crystal as relaxed in that, with a U of 7 eV on Cu and 2.4 eV on V.", "The forces are those of the ferromagnetic state that was calculated, at 0 K. Heat that the spins carry is left out, and so is their scattering of phonons. That scattering would lower the lattice's part, above all where the spins are disordered. In our test at 300 K, MnF₂, MnO and MnTe, and NiO and Fe₂O₃ with a U, came out at 0.7 to 1.4 times their measured conductivities, but Cr₂O₃ at 3.4 times.", "The strongest bonds set the cubic forces' share, which says little of a loosely held atom.", "The carriers' medians are weighted by the heat that each mode carries, and that of the free path needn't be the product of the other two. These medians follow whichever modes still carry the heat, so more scattering can raise them.", "Branches are counted from the lowest at each wavevector.", "The phonons' mesh has 245 wavevectors, and a listed mode's share of the heat is that of all its equivalent wavevectors together. The modes nearest Γ also stand for the longer waves that the mesh misses, so their shares, and those of the lowest frequencies, depend on the mesh.", "Tunnelling between branches is in the conductivity, and is left out of the shares of the heat and of the medians.", "The heat capacity and the diffusivity too are the vibrations' alone.", "Wavevectors q are in the reciprocal axes of the conventional cell.", "The remaining notes are on the crystal's structure and ground state.", "A crystal with this formula and space group has been made, but this one began from another, predicted structure, and needn't have the same arrangement of atoms.", "r²SCAN can choose the wrong magnetic order, or give one to a crystal that really has none."], "caution": "The crystal's structure or ground state is in some doubt; see the notes after the results.", "structure": {"cell": {"a": 5.781, "b": 8.062, "c": 6.142, "beta": 92.73}, "sites": [["Cu", "2a", 0, 0, 0], ["Mg", "4e", 0.2807, 0.2494, 0.752], ["V", "4e", 0.2353, 0.6303, 0.9846], ["O", "4e", 0.0183, 0.2382, 1.0004], ["O", "4e", 0.2238, 0.5058, 0.7568], ["O", "4e", 0.246, 0.5077, 0.2024], ["O", "4e", 0.4873, 0.7416, 0.9903]], "relaxed_in": "r²SCAN", "starting_structure": "a calculated one from the Open Quantum Materials Database"}, "values": {"conductivity_W_per_m_K": 6.2, "conductivity_by_axis_W_per_m_K": {"a": 6.2, "b": 6.4, "c": 5.8}, "principal_conductivities_W_per_m_K": [5.1, 6.4, 7.0], "isotopically_pure_conductivity_W_per_m_K": 6.2, "conductivity_in_100_nm_grains_W_per_m_K": 4.3, "conductivity_by_axis_within_one_100_nm_grain_W_per_m_K": {"a": 4.2, "b": 4.4, "c": 4.1}, "frequency_below_which_heat_is_carried_in_100_nm_grains_cm-1": {"50%": 87, "90%": 267}, "percent_of_heat_by_the_lowest_three_branches_in_100_nm_grains": 62, "lattice_thermal_diffusivity_mm2_per_s": 2.2, "isochoric_heat_capacity_MJ_per_m3_K": 2.75, "heat_carriers": {"median_free_path_nm": 39, "median_speed_km_per_s": 3.6, "median_lifetime_ps": 9.9, "percent_of_heat_capacity_that_carries_half_the_heat": 0.63}, "frequency_below_which_heat_is_carried_cm-1": {"50%": 73, "90%": 224}, "percent_of_heat_by_frequency_cm-1": {"0 to 50": 25, "50 to 100": 47, "100 to 150": 10, "150 to 200": 6, "200 to 250": 4, "250 to 300": 3, "300 to 350": 1, "over 350": 4}, "percent_of_heat_by_branch": {"1": 20, "2": 32, "3": 23, "4": 3, "5": 2, "6": 1, "7 to 78": 20}, "modes_that_carry_the_most_heat": [{"branch": 2, "at": "q = (1/7, 0, 0)", "equivalent_wavevectors": 2, "frequency_cm-1": 31, "speed_km_per_s": 3.7, "lifetime_ps": 70, "percent_of_heat": 3.8}, {"branch": 3, "at": "q = (1/7, 0, 0)", "equivalent_wavevectors": 2, "frequency_cm-1": 59, "speed_km_per_s": 6.6, "lifetime_ps": 20, "percent_of_heat": 3.4}, {"branch": 3, "at": "q = (1/7, 1/5, 0)", "equivalent_wavevectors": 4, "frequency_cm-1": 81, "speed_km_per_s": 6.2, "lifetime_ps": 13, "percent_of_heat": 3.3}, {"branch": 2, "at": "q = (0, 0, 1/7)", "equivalent_wavevectors": 2, "frequency_cm-1": 33, "speed_km_per_s": 4.2, "lifetime_ps": 46, "percent_of_heat": 2.9}, {"branch": 3, "at": "q = (0, 0, 1/7)", "equivalent_wavevectors": 2, "frequency_cm-1": 52, "speed_km_per_s": 6.7, "lifetime_ps": 18, "percent_of_heat": 2.9}, {"branch": 1, "at": "q = (0, 1/5, 0)", "equivalent_wavevectors": 2, "frequency_cm-1": 30, "speed_km_per_s": 3.6, "lifetime_ps": 55, "percent_of_heat": 2.9}, {"branch": 3, "at": "q = (0, 1/5, 0)", "equivalent_wavevectors": 2, "frequency_cm-1": 58, "speed_km_per_s": 6.8, "lifetime_ps": 15, "percent_of_heat": 2.7}, {"branch": 3, "at": "q = (0, 1/5, 1/7)", "equivalent_wavevectors": 4, "frequency_cm-1": 78, "speed_km_per_s": 6.3, "lifetime_ps": 10, "percent_of_heat": 2.6}], "heat_capacity_weighted_anharmonic_linewidth_percent_of_frequency": 1.6, "cubic_forces_at_classical_thermal_displacements_percent_of_harmonic": 16, "four_phonon_percent_of_heat_carrying_phonons_scattering": 6, "tunnelling_percent_of_conductivity": 8}, "ground_state": {"method": "r²SCAN", "program": "dft", "energy_above_hull_meV_per_atom": 23, "magnetic_order": "ferromagnetic", "kind_of_order_is_decided_in_this_method": false}, "notes_on_the_results": {"notes": ["The direction of the lowest principal value lies 39° from c.", "The conductivity would be 7% higher without four-phonon scattering, and unchanged in the relaxation-time approximation.", "Our own correction for the longest sound waves, which phono3py's mesh samples poorly, gives 16% of the conductivity.", "The grains' walls are taken to scatter every phonon. The conductivity in grains includes 0.51 W/(m K) of tunnelling, which was calculated again with the walls' scattering added to the modes' widths. The values by axis within one grain include tunnelling.", "Tunnelling isn't calculated again for the mean values without four-phonon scattering and with one isotope of each element, but is held at 0.51 W/(m K).", "By the fitted force constants, the lowest optical mode at Γ is 115 cm⁻¹, with 95% of its kinetic energy on Cu; and the lowest mode of the waves that double the cell, at q = (0, 1/2, 0), is 73 cm⁻¹, with 32% of its kinetic energy on Cu, 31% on O, 24% on V and 13% on Mg. A mode can be low because its atoms are heavy, so these shares needn't show which atom is held most loosely.", "A separate calculation of its harmonic spectrum, by frozen waves, found no imaginary mode at its own wavevectors.", "The remaining notes are on the crystal's structure and ground state.", "Another structure of this formula, one from the Materials Project in space group P2_1/c too but with its atoms arranged differently, lies 15 meV per atom below the crystal.", "The magnetic order is undecided, since the lowest states are too close to rank with confidence.", "The gap depends on the order: in r²SCAN and on the same k-points, another state, with opposed spins and no net moment, has a gap that is 0.11 eV wider.", "Without a U, the gap in r²SCAN of a compound with moments on an open d shell can be several times too narrow."]}, "run_times": {"this_property": ["Drawing of randomly displaced supercells: 3 s on 4 vCPUs (AMD EPYC).", "r²SCAN single point, 74 runs (spin-polarised): from 13 s (78 atoms, 6 k-points) to 4.1 min (130 atoms, 9 k-points) on 16 vCPUs, summing to 94 min.", "PBEsol+U single point, 2 runs (26 atoms, 36 k-points, spin-polarised): 46 to 60 s each on 4 vCPUs (Intel Xeon).", "PBEsol+U single point (26 atoms, 144 k-points, spin-polarised): 40 s on 16 vCPUs (Intel Xeon).", "PBEsol+U search for the lowest filling of the orbitals (26 atoms, 8 k-points, spin-polarised, light settings): 84 s on 4 vCPUs (Intel Xeon).", "PBEsol+U relaxation (26 atoms, 36 k-points, spin-polarised, 5 steps): 12 s on 16 vCPUs (AMD EPYC).", "PBEsol+U single point with band energies, 2 runs (26 atoms, 144 k-points, spin-polarised): 25 s (bands at 5 k-points) and 28 s (bands at 99 k-points) on 16 vCPUs.", "PBEsol+U DFPT permittivity and Born charges with their ground state (26 atoms, 60 k-points, further k-points of its own for the field's response, spin-polarised): 2.3 min on 16 vCPUs (Intel Xeon).", "phono3py and FourPhonon, phonon Boltzmann transport with three-phonon scattering and randomly sampled four-phonon processes, after a fit of force constants to given forces (26 atoms, 245 three-phonon q-points): 8.6 min on 16 vCPUs (AMD EPYC).", "Together these used 29 vCPU-hours."]}}